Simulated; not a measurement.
{"formula": "Bi2Cu2HfO4Se2", "space_group": "I4/mmm", "property": "lattice thermal conductivity", "of": {"temperature_K": 300}, "method": {"name": "harmonic phonons by finite displacements in r²SCAN", "program": "Our DFT code for the forces and phonopy 4.13 for the interpolation, with our own scripts for the force constants and sums", "known_error": "In our tests of r²SCAN, 11 of 136 crystals with a measured structure had an imaginary mode, and in 7 crystals whose lowest mode was at 20i to 73i cm⁻¹, VASP's lay within 9 cm⁻¹ of it."}, "notes": ["Wavevectors q are in the reciprocal axes of the conventional cell.", "The vibrations are calculated without spin–orbit coupling, which can shift them with such heavy atoms.", "The remaining notes are on the crystal's structure and ground state.", "r²SCAN binds monovalent Cu in oxides too weakly against divalent Cu and the metal, by about 0.1 eV for each Cu atom in our test against measurement. So it makes Cu₂O unstable against CuO and Cu, though the real one is stable.", "The ground state's two gaps alone don't show whether spin–orbit coupling has inverted the bands.", "r²SCAN puts Cu's and Ag's filled d levels too high, so such a compound's gap is typically 0.8 to 1.5 eV too narrow, and can close.", "With spin–orbit coupling a gap in r²SCAN is usually too narrow, unless the bands are inverted, so it needn't be nearer the real one than the gap without."], "structure": {"cell": {"a": 3.758, "c": 23.86}, "sites": [["Bi", "4e", 0, 0, 0.393], ["Cu", "4d", 0, 0.5, 0.25], ["Hf", "2a", 0, 0, 0], ["O", "8g", 0, 0.5, 0.0517], ["Se", "4e", 0, 0, 0.1813]], "relaxed_in": "r²SCAN", "starting_structure": "a calculated one from the Alexandria database"}, "values": {"conductivity_W_per_m_K": null}, "ground_state": {"method": "r²SCAN", "program": "our DFT code", "energy_above_hull_meV_per_atom": 64, "magnetic_order": "none"}, "notes_on_the_results": {"notes": ["No conductivity was calculated, since the Boltzmann equation needs every phonon to be real.", "There are imaginary modes at 1 of the 4 wavevectors that were calculated. The lowest calculated mode is 177i cm⁻¹ at q = (1/2, 1/2, 0). It has 100% of its kinetic energy on O, and moves the atoms mostly perpendicular to c. O moves furthest. So the crystal would distort at 0 K, unless zero-point motion prevents it. Heat can make such a structure stable, which harmonic phonons can't show."]}, "run_times": {"this_property": ["Our DFT code, r²SCAN single point (11 atoms, 392 k-points): 34 s on 4 vCPUs (Intel Xeon).", "Our DFT code, r²SCAN single point, 32 runs: from 30 s (11 atoms, 392 k-points) to 3.0 min (22 atoms, 196 k-points) on 16 vCPUs, summing to 43 min.", "Our DFT code, r²SCAN DFPT permittivity and Born charges with their ground state (11 atoms, 128 k-points, 675-point k-mesh for the density and further k-points of its own for the field's response): 3.1 min on 16 vCPUs (Intel Xeon).", "phonopy, phonon spectrum and thermal properties from given force constants (11 atoms): 6 s on 4 vCPUs (Intel Xeon).", "phonopy, phonon density of states from given force constants (11 atoms): 3 s on 4 vCPUs (Intel Xeon).", "Together these used 12 vCPU-hours."]}}